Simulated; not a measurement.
{"formula": "AgCoO2", "space_group": "R-3m", "property": "relaxed structure and formation energy", "method": {"name": "r²SCAN+U (U = 2.3 eV on Co)", "program": "dft", "known_error": "On oxides and halides with a U in our tests, it missed measured formation enthalpies by 0.03 eV per atom and volumes by 1% on average. Its competing phases and elements may have used any of our builds. Put on one zero, their energies agreed within 0.13 meV per atom in nine of ten, but about one magnetic run in fifty ended in another state."}, "notes": ["A learned potential took the relaxation's first steps, and DFT finished it. No distortion of lower symmetry was looked for, except any that an order of spins or orbitals brings, so the crystal may be unstable against one.", "The hull is built from a list of measured and predicted phases of these elements, in the same method. Most of those were relaxed by a learned potential and then loosely by DFT, which in a few left the potential's cell as it was.", "The energies of the metals with a U, and of O₂, F₂ and Cl₂, each have a shift that is fitted to measured formation enthalpies.", "The formation energy is relative to fcc Ag, Co's fitted energy and O₂'s fitted energy.", "The relaxed crystal is itself among the listed phases, one from the Materials Project.", "r²SCAN+U puts Cu's and Ag's filled d levels too high, so such a compound's gap is typically 0.8 to 1.5 eV too narrow, and can close."], "structure": {"cell": {"a": 2.867, "c": 18.382}, "sites": [["Ag", "3a", 0, 0, 0], ["Co", "3b", 0, 0, 0.5], ["O", "6c", 0, 0, 0.1144]], "relaxed_in": "r²SCAN+U (U = 2.3 eV on Co)", "before_relaxation": {"source": "a calculated one from the Alexandria database", "space_group": "R-3m", "cell": {"a": 2.87, "c": 18.476}, "sites": [["Ag", "3a", 0, 0, 0], ["Co", "3b", 0, 0, 0.5], ["O", "6c", 0, 0, 0.1145]]}}, "values": {"formation_energy_eV_per_atom": -0.935, "energy_above_hull_meV_per_atom": 0, "band_gap_eV": 1.71, "gap_is_direct": false, "least_direct_gap_eV": 2.39, "density_g_per_cm3": 7.57, "volume_Å3_per_atom": 10.9, "magnetic_order": "none", "dimensions_of_bonding": 3, "is_polar": false, "nearest_neighbours_Å": {"Co–O": 1.91, "Ag–O": 2.1}, "neighbours": {"Ag": "2 O at 2.10 Å (180° apart) and 6 Ag at 2.87 Å", "Co": "6 O at 1.91 Å [CoO₆ octahedron, angles 83 to 97°]", "O": "3 Co at 1.91 Å and 1 Ag at 2.10 Å"}, "shortest_distances_of_other_pairs_Å": {"Co–Co": 2.87, "Ag–Co": 3.48}, "lowest_mixture_of_other_formulas": [{"formula": "Co3O4", "space_group": "Fd-3m", "share_of_atoms": 0.583, "formation_energy_eV_per_atom": -1.309, "structure_is_from": "the Materials Project"}, {"formula": "Ag2O", "space_group": "Pn-3m", "share_of_atoms": 0.25, "formation_energy_eV_per_atom": -0.197, "structure_is_from": "the Materials Project"}, {"formula": "AgO", "space_group": "P2_1/c", "share_of_atoms": 0.167, "formation_energy_eV_per_atom": -0.23, "structure_is_from": "the Materials Project"}], "energy_above_that_mixture_meV_per_atom": -84}, "notes_on_the_results": {"notes": ["Through its 6 O, Co shares edges with 6 Co. That count leaves out Ag.", "Another structure of this formula, one from the Materials Project in space group P6_3/mmc, is level with the crystal, and has nearly the same volume.", "This is the lowest state found from five collinear starts. With the two compared states relaxed and with the full k-points, the best magnetic state is antiferromagnetic, with moments of up to 2.0 μB, and lies 560 meV per Co higher.", "Occupations of the d shells' natural orbitals, out of 1 for each spin, with U = 2.3 eV on Co: Co, 0.99 × 3, 0.33 × 2 in both spins.", "A run that starts from free atoms' orbitals, with high parallel spins, ends instead in a metal with moments of 1.9 μB. That lies 208 meV per atom above the lowest state that a search of the orbitals finds, with both on a starting guess that a learned potential had relaxed and DFT hadn't.", "The band gap is indirect, from a point near k = (0.24, 0.32, 1.37) to a point near k = (0, 0.31, 0.93). The least direct gap lies at a point near k = (0, 0.28, 0.97). Here k is in the reciprocal axes of the conventional cell."]}, "run_times": {"relaxation_and_ground_state": ["The learned potential PET-OMat, first guess at the structure, which DFT may not use (4 atoms): 8 s on 4 vCPUs (AMD EPYC).", "r²SCAN+U single point, 18 runs: from 4 s (4 atoms, 196 k-points, light settings) to 27 s (8 atoms, 200 k-points, spin-polarised, light settings) on 4 vCPUs (AMD EPYC), summing to 3.6 min.", "r²SCAN+U single point, 2 runs (8 atoms, spin-polarised): 10 s (432 k-points) and 25 s (960 k-points) on 16 vCPUs (AMD EPYC).", "r²SCAN+U search for the lowest filling of the orbitals, 2 runs (4 atoms, 50 k-points, spin-polarised, light settings): 25 to 70 s each on 4 vCPUs (AMD EPYC).", "r²SCAN+U relaxation (4 atoms, 256 k-points, 5 steps): 8 s on 4 vCPUs (AMD EPYC).", "r²SCAN+U relaxation, 2 runs (8 atoms, spin-polarised): 16 s (200 k-points, 7 steps) and 80 s (960 k-points, 9 steps) on 16 vCPUs (AMD EPYC).", "r²SCAN+U single point with band energies, 3 runs (4 atoms, 1,024 k-points): from 7 s (bands at 156 k-points) to 7 s (bands at 26 k-points) on 4 vCPUs (AMD EPYC), summing to 21 s.", "Together these used 58 vCPU-minutes."]}}